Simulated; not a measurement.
{"formula": "Cs2MnF6", "space_group": "Fm-3m", "property": "quasiparticle band gap", "method": {"name": "G₀W₀ from r²SCAN, without phonons or spin–orbit coupling, but for the values that name the coupling", "program": "VASP 6.6.1", "known_error": "In our tests on 16 magnetic insulators of 3d metals, G₀W₀ from r²SCAN missed the measured gap, mostly an optical one, by 0.35 eV on average and by 1.1 at worst, and was usually too narrow."}, "notes": ["The d orbitals of Mn are filled as in the ground state, but neither r²SCAN nor G₀W₀ has a U.", "The least direct gap is taken within one spin.", "Excitations within a partly filled d shell can absorb light far below this gap.", "VASP gives the quasiparticle levels, in the ground state's magnetic order, and our own scripts extrapolate them in k-points and basis and interpolate them between k-points.", "The remaining notes are on the crystal's structure and ground state.", "r²SCAN+U can choose the wrong magnetic order, or give one to a crystal that really has none."], "caution": "Some of these results are doubtful; see the notes after them.", "structure": {"cell": {"a": 8.945}, "sites": [["Cs", "8c", 0.25, 0.25, 0.25], ["Mn", "4a", 0, 0, 0], ["F", "24e", 0.203, 0, 0]], "relaxed_in": "r²SCAN+U (U = 1.7 eV on Mn)", "starting_structure": "a calculated one from the Materials Project"}, "values": {"band_gap_eV": 7.05, "gap_type": "indirect, but nearly direct", "valence_top_at": "Γ", "conduction_bottom_at": "X", "least_direct_gap_eV": 7.09, "least_direct_gap_at": "X", "numerical_error_eV": 0.07, "band_gap_with_spin_orbit_eV": 6.99, "band_gap_in_r²SCAN_eV": 3.63, "distance_between_the_two_spins'_valence_tops_eV": 1.25, "distance_between_the_two_spins'_conduction_bottoms_eV": 0.08, "quasiparticle_weight_at_valence_top": 0.76, "quasiparticle_weight_at_conduction_bottom": 0.77}, "ground_state": {"method": "r²SCAN+U", "program": "our DFT code", "energy_above_hull_meV_per_atom": 0, "band_gap_eV": 3.99, "magnetic_order": "ferromagnetic", "kind_of_order_is_decided_in_this_method": false}, "notes_on_the_results": {"notes": ["Both edges belong to the majority spin.", "Other k-points, in another valley or along a flat band, lie so near an edge in energy that whether the gap is direct is too close to tell.", "The valence top of the majority spin lies 1.25 eV above the other spin's, and the conduction bottom of the majority spin lies 0.08 eV below the other spin's. So either spin may have the conduction bottom, whichever is named here. The two bottoms lie 0.68 eV apart in r²SCAN+U and 0.23 eV apart in r²SCAN.", "By their charge within the atoms' spheres, the states at the top are 50% Mn d and 38% F p, and those at the bottom 63% Mn d and 26% F p. In these runs r²SCAN's own gap is 3.63 eV. The electrons' permittivity ε∞, in the RPA on r²SCAN's orbitals, is 2.1 on the finest mesh. The quasiparticles' weights Z are 0.76 at the top and 0.77 at the bottom.", "Convergence: meshes of 4 and 32 k-points, with the screening and the empty bands cut off at 100 eV, put the two edge states 7.32 eV apart. Extrapolating the mesh changes that by 0.00 eV, and extrapolating the basis by −0.27 eV. These steps are numerical, and only their sum is G₀W₀'s gap. The basis's effect was found on a coarse mesh, with cutoffs of up to 330 eV, and carried to these states by a fit on their orbitals. The gap's numerical error is about ±0.07 eV, mostly from the basis. The error of the conduction bottoms' distance is about ±0.16 eV.", "With spin–orbit coupling and the spins along c, the gap is 6.99 eV and the two spins' conduction bottoms lie 0.07 eV apart. The shifts are those of like states in self-consistent r²SCAN+U, at the edges' k-points and others near them in energy. That run has a U of 4 eV, starts from the collinear filling of the d orbitals, and tries no other.", "The remaining notes are on the crystal's structure and ground state.", "The magnetic order is undecided, since the lowest states are too close to rank with confidence.", "The gap depends on the order: in r²SCAN+U and on the same k-points, another state, with opposed spins and no net moment, has a gap that is 0.12 eV wider."]}, "run_times": {"this_property": ["Our DFT code, r²SCAN+U single point with band energies (9 atoms, 6×6×6 k-mesh, bands at 2 k-points, spin-polarised): 11 s on 4 vCPUs (Intel Xeon)."]}}